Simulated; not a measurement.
{"formula": "Pd8SnAs2", "space_group": "C2/m", "property": "Bader charges", "method": {"name": "r²SCAN, with Bader's analysis of the density", "program": "our DFT code", "known_error": "In our tests on over 100 crystals, our DFT code's and VASP's mean charges of an element differed by 0.01 e in the median, and by about 0.3 e at most, in perchlorates, where our DFT code's match a calculation with all the electrons."}, "notes": ["A Bader charge is not an oxidation state: in a salt it's usually smaller, and in an alloy it also counts how the atoms share the space.", "Our own script averages the atoms' charges, and gives any maximum of the density on a bond between two like atoms of a non-metal or metalloid to those atoms.", "Electrons between the atoms, as in an electride, count as an atom's unless the density has a maximum there.", "The values leave out spin–orbit coupling."], "caution": "The crystal's structure or ground state is in some doubt; see the notes after the results.", "structure": {"cell": {"a": 7.48, "b": 11.078, "c": 4.465, "beta": 106.53}, "sites": [["Pd", "4g", 0, 0.2399, 0], ["Pd", "4i", 0.3753, 0, 0.1705], ["Pd", "8j", 0.1946, 0.127, 0.5928], ["Sn", "2a", 0, 0, 0], ["As", "4h", 0, 0.3231, 0.5]], "relaxed_in": "r²SCAN", "starting_structure": "a calculated one from the Alexandria database"}, "values": {"mean_charges_e": {"Pd": -0.14, "Sn": 0.77, "As": 0.19}, "mean_basin_volumes_Å3": {"Pd": 16.7, "Sn": 16.5, "As": 13.8}}, "ground_state": {"method": "r²SCAN", "program": "our DFT code", "energy_above_hull_meV_per_atom": 40, "magnetic_order": "none"}, "notes_on_the_results": {"notes": ["The remaining notes are on the crystal's structure and ground state.", "Another structure of this formula, one from Alexandria in space group P-1, lies 20 meV per atom below the crystal."]}, "run_times": {"this_property": ["Our DFT code, r²SCAN single point with Bader charges (11 atoms, 540 k-points): 23 s on 16 vCPUs (Intel Xeon)."]}}